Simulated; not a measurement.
{"material": "amorphous SiO₂/largely crystalline HfO₂ with an oxide layer of 50% Po and 50% Ti", "family": "dipole layers between amorphous silica and largely crystalline hafnia", "design": {"dopant": "Po", "codopant": "Ti", "share": 50}, "added_cations_1e14_per_cm2": {"Po": 3.63, "Ti": 3.63}, "method": "Learned potentials made this structure. NEP89 quenched the two films, and PET-MAD relaxed them, and then, with every mass set to 25 u, melted the middle of the stack at 5000 K, held it at 3200 K for 4.5 ps, cooled it to 1400 K in 9 ps and then to 100 K, and relaxed it. r²SCAN at 500 eV (PAW, Γ point, dipole correction) then relaxed it for up to 12 steps, towards 0.12 eV/Å. Atoms tagged 0 stayed where the potentials put them, and those tagged 2 moved as one body. The undoped stacks' and crystalline oxides' values were calculated beforehand in the DFT code, with the same PAW files. A threshold shift is the vacuum step of a blank, which is the same stack with a layer of HfO₂, less this stack's.", "check_against_measurements": "This method missed its check: for six elements, differences between mean shifts were 0.32 V off, where 0.25 was allowed and predicting no change gives 0.44. That supports a large change's direction, and not its size. The other quantities are unchecked. No measured shift was compared for Po. Measured with Ti alone, in other stacks: about +0.25 V for 1 nm of its oxide (Maeng et al., Applied Physics Letters 96, 082905, 2010).", "limits": "There is no silicon channel, gate metal or fixed charge, and the layer was put at the interface by hand. The potentials have no explicit long-range electrostatics. PET-MAD's energies favour large dipoles more than r²SCAN's do, so it probably exaggerates differences between layers. The slab's free faces can set its gap. The melt's height is fixed by an assumed volume for each oxide, which the added thickness mostly repeats.", "note": "This is one small glass. Its step scatters from glass to glass by 0.6 to 1.2 V, depending on the layer, so only the mean of many is a prediction. A state's shares are as the DFT code divides it among the atoms, and another division would give other shares.", "zero_of_the_shifts": "The blank only adds HfO₂ to HfO₂, which should shift nothing, yet its vacuum step lies 0.26 ± 0.05 V from that of the stack with no layer, for an unknown cause. So the zero of these shifts is unsure by about that much, and those from the blank were mostly more negative than the measured ones.", "threshold_shift_of_all_cells_V": {"mean": -0.823, "standard_error": 0.069, "cells": 125, "mean_from_the_stack_with_no_layer": -0.55}, "r2SCAN": {"vacuum_step_hafnia_less_silica_eV": -0.485, "slab_gap_eV": 2.715, "highest_filled_state_shares": {"O": 0.94, "Si": 0.01, "Hf": 0.04, "Po": 0.0, "Ti": 0.0}, "lowest_empty_state_shares": {"O": 0.36, "Si": 0.01, "Hf": 0.02, "Po": 0.26, "Ti": 0.36}, "threshold_shift_V": -0.884, "largest_force_left_eV_per_angstrom": 0.526, "dopants": {"Po": {"effective_coordination_number": 3.57, "oxygen_bond_angstrom": 2.082, "share_of_its_oxygens_on_Si": 0.43, "share_of_its_oxygens_on_Hf": 0.36}, "Ti": {"effective_coordination_number": 3.91, "oxygen_bond_angstrom": 1.847, "share_of_its_oxygens_on_Si": 0.31, "share_of_its_oxygens_on_Hf": 0.23}}, "Si_O_Si_bridges": 42, "oxygens_on_one_Si": 12, "O_O_bonds": 0}, "structure_from_the_learned_potentials": {"cell_angstrom": [10.5, 10.5, 29.0], "elements": "O O Si O O O O Si Si O O Si O O O Si O O Si Si Si O O Si O O O Si O O Si Si O O O O O Si Si O O O Si Si O O Si O O Si O O O O O O O O O Si O Si Si O O O O Si Si O O Si Hf O O O Hf Hf O O O Hf O Hf O Hf Hf O O Hf Hf O O O O Hf O O O O Hf Hf O Hf Hf O O O O O O O O O Hf Hf Hf Hf O O O O O Hf O O Hf O O O O Hf O O O Hf Hf O O O Hf O O O Po O O O Ti Ti Po O O O O Ti O O O O O Po Po O O O O Ti", "tags": "100010111010110001101101111100110011101101010001000101011110010100001000112212121111212222222122211212122112112211121222122111111112122211221221111111111111111111111111", "positions_angstrom": [[7.648, 2.593, 9.679], [0.514, 7.755, 7.974], [7.578, 5.099, 6.013], [5.448, 2.96, 7.367], [9.147, 4.339, 11.259], [6.96, 9.418, 5.795], [0.184, 1.89, 12.143], [7.732, 10.15, 12.107], [3.109, 0.206, 9.569], [1.35, 4.02, 5.428], [7.106, 7.732, 13.715], [0.034, 3.964, 6.413], [6.88, 1.697, 16.179], [1.171, 10.303, 13.432], [3.249, 5.728, 5.658], [6.077, 6.374, 8.266], [7.47, 6.648, 5.439], [9.924, 6.33, 9.797], [7.749, 3.454, 11.078], [3.808, 7.034, 6.423], [2.339, 5.065, 10.801], [1.292, 1.819, 16.211], [5.039, 7.69, 5.594], [8.984, 7.6, 16.435], [1.053, 5.56, 11.735], [4.521, 0.259, 12.592], [3.85, 5.654, 11.224], [5.205, 5.081, 10.546], [6.71, 7.757, 7.699], [0.316, 5.029, 7.604], [7.927, 0.998, 9.244], [1.504, 0.988, 12.359], [4.504, 6.445, 7.797], [2.979, 3.756, 7.5], [9.242, 6.651, 12.448], [2.162, 0.607, 10.871], [7.948, 2.582, 12.413], [4.164, 3.02, 8.324], [9.977, 5.778, 11.321], [2.727, 0.174, 18.293], [4.05, 3.232, 5.176], [1.955, 5.821, 9.379], [5.555, 2.891, 5.76], [8.708, 7.821, 13.444], [9.461, 0.794, 8.607], [3.743, 1.508, 8.732], [9.966, 0.881, 7.077], [4.282, 9.767, 10.21], [0.534, 10.145, 6.764], [2.902, 4.169, 5.908], [2.411, 9.718, 8.504], [6.07, 6.26, 9.86], [6.595, 4.036, 5.248], [5.402, 5.833, 13.53], [0.008, 2.388, 6.8], [7.785, 8.644, 16.581], [4.589, 8.159, 12.529], [1.965, 7.116, 14.094], [8.945, 9.198, 12.616], [0.559, 6.25, 8.615], [9.084, 4.483, 5.847], [4.963, 9.502, 11.655], [1.488, 8.949, 7.418], [4.714, 3.935, 9.522], [8.576, 0.774, 6.267], [6.12, 1.372, 5.585], [6.996, 5.216, 7.548], [7.029, 0.372, 6.521], [5.527, 7.423, 13.742], [2.605, 8.134, 6.532], [6.599, 0.377, 8.146], [6.583, 7.89, 6.075], [1.588, 1.943, 18.418], [8.442, 6.007, 16.434], [6.417, 5.448, 23.816], [1.498, 0.2, 22.01], [4.28, 3.637, 19.702], [2.609, 8.947, 22.292], [0.139, 1.873, 19.858], [9.275, 3.699, 21.812], [7.783, 3.856, 14.729], [1.678, 5.28, 18.353], [8.069, 0.227, 18.268], [9.415, 3.716, 19.685], [3.975, 1.95, 23.78], [1.551, 8.967, 18.381], [0.023, 0.197, 23.397], [4.028, 0.201, 21.816], [9.224, 1.95, 23.772], [2.612, 1.95, 22.301], [7.859, 5.448, 22.288], [9.222, 5.453, 23.768], [6.419, 8.943, 23.817], [0.137, 8.936, 19.828], [1.166, 1.948, 23.824], [5.274, 0.194, 23.401], [4.026, 3.697, 21.817], [9.523, 7.774, 14.853], [1.125, 5.479, 16.315], [6.744, 3.696, 22.009], [4.158, 7.235, 19.63], [5.272, 7.195, 23.395], [2.805, 8.918, 20.119], [5.273, 3.696, 23.402], [7.861, 1.947, 22.294], [4.709, 7.95, 15.05], [2.837, 5.389, 20.123], [1.495, 3.698, 22.011], [5.312, 5.502, 19.787], [5.335, 8.919, 19.962], [9.273, 7.197, 21.805], [6.745, 0.196, 22.007], [1.765, 9.27, 16.116], [6.524, 9.27, 11.466], [6.727, 1.824, 18.352], [0.02, 3.698, 23.4], [6.8, 8.971, 18.393], [2.609, 5.45, 22.294], [1.165, 5.45, 23.818], [9.277, 0.202, 21.809], [8.17, 5.299, 20.197], [4.023, 7.195, 21.81], [6.418, 1.944, 23.82], [4.226, 0.148, 19.689], [8.177, 3.724, 17.913], [8.088, 2.068, 20.068], [9.452, 0.188, 19.673], [2.88, 3.62, 18.174], [5.363, 1.847, 19.944], [2.543, 7.179, 18.209], [7.2, 0.429, 13.417], [0.02, 7.197, 23.392], [8.096, 9.023, 20.156], [1.492, 7.198, 22.0], [3.975, 8.946, 23.767], [7.859, 8.947, 22.286], [6.495, 5.558, 18.132], [2.844, 1.971, 20.15], [6.743, 7.197, 21.999], [1.167, 8.945, 23.817], [9.372, 7.218, 19.704], [9.224, 8.948, 23.762], [3.974, 5.45, 23.772], [5.67, 5.22, 16.276], [2.888, 8.847, 14.407], [6.363, 4.277, 11.376], [2.515, 3.488, 10.986], [5.701, 3.598, 18.247], [1.637, 5.358, 14.63], [7.202, 1.973, 14.517], [0.184, 0.278, 15.716], [5.399, 7.328, 18.003], [5.357, 2.771, 13.987], [3.244, 4.566, 14.709], [5.542, 0.141, 18.085], [9.663, 2.954, 13.171], [0.225, 0.162, 17.897], [8.155, 0.369, 10.707], [0.32, 3.644, 18.134], [0.152, 4.318, 13.971], [0.133, 5.632, 19.595], [4.244, 2.335, 12.231], [9.282, 4.16, 16.164], [10.172, 7.756, 17.57], [2.572, 1.927, 13.225], [9.326, 1.866, 14.599], [7.777, 7.099, 18.595], [5.091, 4.572, 14.797]]}, "structure_after_r2SCAN": {"cell_angstrom": [10.5, 10.5, 29.0], "elements": "O O Si O O O O Si Si O O Si O O O Si O O Si Si Si O O Si O O O Si O O Si Si O O O O O Si Si O O O Si Si O O Si O O Si O O O O O O O O O Si O Si Si O O O O Si Si O O Si Hf O O O Hf Hf O O O Hf O Hf O Hf Hf O O Hf Hf O O O O Hf O O O O Hf Hf O Hf Hf O O O O O O O O O Hf Hf Hf Hf O O O O O Hf O O Hf O O O O Hf O O O Hf Hf O O O Hf O O O Po O O O Ti Ti Po O O O O Ti O O O O O Po Po O O O O Ti", "tags": "100010111010110001101101111100110011101101010001000101011110010100001000112212121111212222222122211212122112112211121222122111111112122211221221111111111111111111111111", "positions_angstrom": [[7.584, 2.536, 9.613], [0.514, 7.755, 7.974], [7.578, 5.099, 6.013], [5.448, 2.96, 7.367], [9.146, 4.203, 11.06], [6.96, 9.418, 5.795], [-0.022, 1.18, 12.08], [7.681, 9.924, 11.922], [3.183, 0.169, 9.503], [1.35, 4.02, 5.428], [7.013, 7.665, 13.525], [0.034, 3.964, 6.413], [6.594, 1.269, 15.988], [1.322, 9.554, 12.944], [3.249, 5.728, 5.658], [6.077, 6.374, 8.266], [7.47, 6.648, 5.439], [9.914, 6.303, 9.786], [7.71, 3.394, 11.004], [3.808, 7.034, 6.423], [2.281, 5.027, 10.777], [0.993, 1.334, 15.956], [5.039, 7.69, 5.594], [8.625, 7.316, 16.181], [1.0, 5.518, 11.725], [4.529, 0.238, 12.398], [3.794, 5.565, 11.224], [5.176, 5.034, 10.567], [6.71, 7.757, 7.699], [0.316, 5.029, 7.604], [7.901, 0.965, 9.19], [1.428, 0.481, 12.206], [4.504, 6.445, 7.797], [2.979, 3.756, 7.5], [9.123, 6.407, 12.43], [2.216, 0.562, 10.757], [7.901, 2.489, 12.319], [4.164, 3.02, 8.324], [9.925, 5.645, 11.272], [2.143, -0.286, 18.028], [4.05, 3.232, 5.176], [1.949, 5.84, 9.377], [5.555, 2.891, 5.76], [8.611, 7.689, 13.29], [9.461, 0.794, 8.607], [3.743, 1.508, 8.732], [9.966, 0.881, 7.077], [4.312, 9.666, 10.086], [0.534, 10.145, 6.764], [2.902, 4.169, 5.908], [2.411, 9.718, 8.504], [6.022, 6.22, 9.855], [6.595, 4.036, 5.248], [5.394, 5.727, 13.41], [0.008, 2.388, 6.8], [7.414, 8.346, 16.34], [4.48, 8.122, 12.488], [1.982, 6.789, 13.965], [8.926, 8.978, 12.347], [0.559, 6.25, 8.615], [9.084, 4.483, 5.847], [4.931, 9.416, 11.56], [1.488, 8.949, 7.418], [4.668, 3.882, 9.559], [8.576, 0.774, 6.267], [6.12, 1.372, 5.585], [6.996, 5.216, 7.548], [7.029, 0.372, 6.521], [5.449, 7.316, 13.662], [2.605, 8.134, 6.532], [6.599, 0.377, 8.146], [6.583, 7.89, 6.075], [1.098, 1.526, 18.114], [8.235, 5.803, 15.667], [5.805, 4.984, 23.51], [0.886, -0.264, 21.704], [3.744, 3.16, 19.438], [1.997, 8.483, 21.986], [-0.43, 1.443, 19.49], [8.663, 3.235, 21.505], [7.169, 3.609, 14.712], [1.191, 4.84, 18.047], [7.491, -0.243, 18.08], [8.882, 3.294, 19.359], [3.363, 1.486, 23.474], [1.014, 8.479, 18.103], [-0.59, -0.267, 23.091], [3.416, -0.263, 21.51], [8.611, 1.486, 23.465], [2.0, 1.486, 21.994], [7.247, 4.984, 21.982], [8.61, 4.989, 23.461], [5.806, 8.479, 23.51], [-0.427, 8.521, 19.548], [0.554, 1.484, 23.518], [4.661, -0.27, 23.095], [3.413, 3.233, 21.51], [9.358, 7.855, 14.723], [1.143, 4.934, 15.948], [6.132, 3.232, 21.703], [3.617, 6.78, 19.392], [4.66, 6.731, 23.088], [2.237, 8.447, 19.83], [4.661, 3.232, 23.096], [7.249, 1.483, 21.988], [4.665, 7.792, 14.988], [2.272, 4.924, 19.811], [0.883, 3.234, 21.704], [4.746, 5.018, 19.627], [4.778, 8.485, 19.702], [8.66, 6.733, 21.499], [6.133, -0.268, 21.7], [1.3, 8.855, 15.889], [6.47, 9.052, 11.299], [6.15, 1.307, 18.081], [-0.592, 3.234, 23.093], [6.27, 8.48, 18.081], [1.997, 4.986, 21.988], [0.552, 4.986, 23.512], [8.664, -0.262, 21.503], [7.549, 4.89, 19.85], [3.411, 6.731, 21.504], [5.806, 1.48, 23.514], [3.66, -0.34, 19.41], [7.738, 3.603, 17.581], [7.523, 1.682, 19.72], [8.903, -0.254, 19.414], [2.379, 3.167, 17.892], [4.791, 1.349, 19.661], [2.061, 6.735, 17.927], [7.177, 0.177, 13.25], [-0.592, 6.733, 23.085], [7.516, 8.462, 19.828], [0.88, 6.734, 21.693], [3.363, 8.482, 23.46], [7.247, 8.483, 21.98], [6.044, 5.066, 18.098], [2.273, 1.528, 19.849], [6.131, 6.733, 21.693], [0.555, 8.481, 23.51], [8.847, 6.769, 19.411], [8.612, 8.484, 23.456], [3.361, 4.986, 23.466], [5.278, 4.962, 16.147], [2.731, 8.558, 14.375], [6.354, 4.22, 11.35], [2.315, 3.437, 10.931], [5.223, 3.133, 18.012], [1.61, 4.955, 14.255], [6.932, 1.668, 14.351], [-0.186, -0.15, 15.495], [4.956, 6.838, 17.862], [5.179, 2.436, 13.867], [3.198, 4.115, 13.985], [4.978, -0.362, 17.762], [9.657, 2.518, 12.981], [-0.375, -0.303, 17.533], [8.062, 0.265, 10.608], [-0.204, 3.215, 17.743], [0.025, 3.941, 13.654], [-0.422, 5.154, 19.279], [3.851, 2.263, 12.28], [8.861, 3.91, 15.848], [9.816, 7.279, 17.323], [2.269, 1.505, 13.212], [9.017, 1.776, 14.541], [7.446, 6.601, 18.044], [5.175, 4.338, 14.574]]}, "run_times": ["melt and quench of 2 cells with the learned potential PET-MAD, 64 runs (168 atoms): 2,137 to 4,847 s each on 4 vCPUs (AMD EPYC, Intel Xeon).", "r²SCAN relaxation, 127 runs (168 atoms): 443 to 2,405 s each on 16 vCPUs (AMD EPYC, Intel Xeon).", "HSE06 single point, 4 runs (168 atoms): 873 to 1,854 s each on 16 vCPUs (AMD EPYC, Intel Xeon)."]}